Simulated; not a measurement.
{"formula": "SmCuO2", "space_group": "R-3m", "property": "elastic stiffness", "method": {"name": "r²SCAN, from the stresses under strains of about 1% with the atoms relaxed, at 0 K", "program": "our DFT code", "known_error": "In our tests of r²SCAN on semiconductors and insulators without moments, the bulk modulus was typically 6% from the measured one (167 crystals), and the shear modulus 4%, mostly too high (57)."}, "notes": ["The constants are the independent ones, in Voigt's notation, with x along a and y in the plane of a and b.", "The first three moduli are a polycrystal's, as Hill's means of Reuss's and Voigt's bounds, and they give the sound speeds and the Debye temperature. The hydrostatic bulk modulus is a single crystal's, in the limit of zero pressure. The minimum conductivity is Cahill's estimate of what vibrations alone would carry in the same solid fully disordered, at high temperature, and isn't the crystal's.", "An elastically stable crystal can still have unstable vibrations.", "With 4f held in the core, any softening from those electrons' order or their response to a strain is left out. In our tests on 19 such crystals of trivalent lanthanides, eight of them elements, the bulk modulus was typically 4% from the measured one.", "The remaining notes are on the crystal's structure and ground state.", "Sm is calculated as trivalent, with its 4f electrons held in the core, so their moment and levels are left out. Its PAW file is pslibrary's, regenerated with an added f projector that was set by agreement with VASP.", "r²SCAN binds monovalent Cu in oxides too weakly against divalent Cu and the metal, by about 0.1 eV for each Cu atom in our test against measurement. So it makes Cu₂O unstable against CuO and Cu, though the real one is stable. Sm's empty 4f level may really lie below the conduction band, and narrow the gap.", "r²SCAN puts Cu's and Ag's filled d levels too high, so such a compound's gap is typically 0.8 to 1.5 eV too narrow, and can close."], "caution": "Some of these results are doubtful; see the notes after them.", "values": {"bulk_modulus_GPa": 123, "shear_modulus_GPa": 31.3, "young_modulus_GPa": 86.6, "poisson_ratio": 0.38, "elastically_stable": true, "elastic_constants_GPa": {"C11": 182, "C12": 70.3, "C13": 91.8, "C33": 255, "C44": 11.7, "C14": -2.1}, "density_g_per_cm3": 6.2, "hydrostatic_bulk_modulus_GPa": 120, "bulk_modulus_bounds_GPa": [120, 125], "shear_modulus_bounds_GPa": [22.3, 40.3], "universal_anisotropy_index": 4.1, "bulk_over_shear_modulus": 3.92, "young_moduli_along_x_y_z_GPa": [140, 140, 188], "linear_compressibilities_along_x_y_z_per_TPa": [3.43, 3.43, 1.46], "longitudinal_sound_speed_km_per_s": 5.15, "transverse_sound_speed_km_per_s": 2.25, "mean_sound_speed_km_per_s": 2.54, "debye_temperature_K": 297, "minimum_lattice_thermal_conductivity_W_per_m_K": 0.83}, "structure": {"cell": {"a": 3.664, "c": 17.006}, "sites": [["Sm", "3a", 0, 0, 0], ["Cu", "3b", 0, 0, 0.5], ["O", "6c", 0, 0, 0.3941]], "relaxed_in": "r²SCAN", "starting_structure": "a measured one from the Crystallography Open Database"}, "ground_state": {"method": "r²SCAN", "program": "our DFT code", "energy_above_hull_meV_per_atom": 35, "magnetic_order_without_4f_moments": "none"}, "notes_on_the_results": {"notes": ["The crystal is so anisotropic that its polycrystal's shear modulus, and what follows from that, is only a rough guide."]}, "run_times": {"this_property": ["Our DFT code, r²SCAN relaxation in a fixed cell for the elastic constants, 5 runs (4 atoms, 256 k-points): from 4 s (1 step) to 13 s (3 steps) on 4 vCPUs, summing to 39 s."]}}